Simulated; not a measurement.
{"formula": "Au2GaBi", "space_group": "C2/m", "property": "plasma frequency and Fermi velocity", "method": {"name": "r²SCAN", "program": "The DFT code and BoltzTraP2 26.3.1", "known_error": "In our tests on 28 metals, its plasma frequencies missed the measured ones by 13% in the median and were mostly too high, most of all in the magnets Fe and FeSn, at 1.7 and 2.6 times the measured."}, "notes": ["BoltzTraP2 interpolated the bands from 694 irreducible k-points. The sums over the Fermi surface are at 300 K, without spin–orbit coupling. The plasma frequency is Drude's, unscreened. All electrons are taken to have one mean free path λ, which isn't calculated. Correlations that make electrons heavier are left out."], "values": {"plasma_frequency_eV": 8.06, "rms_fermi_velocity_1e5_m_per_s": 11.8, "resistivity_times_mean_free_path_1e-16_ohm_m2": 9.29, "lowest_plasma_frequency_eV": 7.78, "highest_plasma_frequency_eV": 8.21, "resistivity_times_mean_free_path_along_best_axis_1e-16_ohm_m2": 8.96, "resistivity_times_mean_free_path_along_worst_axis_1e-16_ohm_m2": 9.98}, "structure": {"cell": {"a": 7.595, "b": 3.73, "c": 6.389, "beta": 106.42}, "sites": [["Au", "4i", 0.2631, 0, 0.8038], ["Ga", "2a", 0, 0, 0], ["Bi", "2d", 0, 0.5, 0.5]], "relaxed_in": "r²SCAN", "starting_structure": "a calculated one from the Alexandria database"}, "ground_state": {"method": "r²SCAN", "program": "dft", "energy_above_hull_meV_per_atom": 62, "magnetic_order": "none"}, "notes_on_the_results": {"notes": ["The plasma frequency is 8.21 eV at 17° from c, 8.20 along b and 7.78 at 17° from the normal to the bc plane, with a root mean square of 8.06. On their own k-mesh, these sums have 0.39 states per eV and atom at the Fermi level.", "The resistivity times λ is 8.96 × 10⁻¹⁶ Ω m² at 9° from c, 8.99 along b and 9.98 at 9° from the normal to the bc plane, with a harmonic mean of 9.29."]}, "run_times": {"this_property": ["r²SCAN single point with band energies, 2 runs (4 atoms, 576 k-points): 11 s (bands at 264 k-points) and 12 s (bands at 320 k-points) on 4 vCPUs (Intel Xeon).", "r²SCAN single point with band energies (4 atoms, 576 k-points, bands at 694 k-points): 10 s on 16 vCPUs (Intel Xeon).", "BoltzTraP2, band interpolation and Boltzmann transport, 2 runs (4 atoms, 4 bands): 7 s (264 irreducible k-points) and 8 s (694 irreducible k-points) on 4 vCPUs (AMD EPYC).", "Together these used 5.2 vCPU-minutes."]}}